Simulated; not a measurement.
{"formula": "Na4Al3Si9O24Cl", "space_group": "P1", "property": "electric field gradients and quadrupole couplings", "method": {"name": "r²SCAN", "program": "dft", "known_error": "In our tests on 74 crystals, 83 quadrupole couplings of various elements lay typically 10% from the measured ones, and within 25% four times in five, though small ones can be far off."}, "notes": ["The gradients are for atoms at rest. Vzz is the tensor's principal value of largest size. A coupling is the size of eQVzz/h, for the isotope's tabulated quadrupole moment Q (Stone, IAEA, INDC(NDS)-0833, 2021). A site's number counts its element's sites in the structure's order.", "The remaining notes are on the crystal's structure and ground state.", "The gap in r²SCAN is typically 20 to 30% too narrow, by our tests."], "caution": "Some of these results are doubtful; see the notes after them.", "structure": {"cell": {"a": 7.574, "b": 9.244, "c": 9.266, "alpha": 80.53, "beta": 66.37, "gamma": 66.41}, "sites": [["Na", "1a", 0, 0, 0], ["Na", "1a", 0.1006, 0.2483, 0.5796], ["Na", "1a", 0.3617, 0.5697, 0.7266], ["Na", "1a", 0.4737, 0.8365, 0.342], ["Al", "1a", 0.0949, 0.3347, 0.9073], ["Al", "1a", 0.5114, 0.1635, 0.2353], ["Al", "1a", 0.784, 0.478, 0.4008], ["Si", "1a", 0.1101, 0.1508, 0.2322], ["Si", "1a", 0.3532, 0.4884, 0.4091], ["Si", "1a", 0.3525, 0.659, 0.0843], ["Si", "1a", 0.5595, 0.1627, 0.7296], ["Si", "1a", 0.6486, 0.8376, 0.9123], ["Si", "1a", 0.6784, 0.338, 0.9102], ["Si", "1a", 0.8169, 0.9791, 0.4081], ["Si", "1a", 0.8917, 0.654, 0.591], ["Si", "1a", 0.9511, 0.6587, 0.0755], ["O", "1a", 0.0308, 0.0025, 0.2928], ["O", "1a", 0.0785, 0.5177, 0.9506], ["O", "1a", 0.0899, 0.2016, 0.063], ["O", "1a", 0.1196, 0.7266, 0.0813], ["O", "1a", 0.1373, 0.5586, 0.5602], ["O", "1a", 0.3242, 0.2591, 0.7459], ["O", "1a", 0.3446, 0.0833, 0.2264], ["O", "1a", 0.3489, 0.6121, 0.2603], ["O", "1a", 0.3719, 0.3216, 0.3652], ["O", "1a", 0.4429, 0.7992, 0.0249], ["O", "1a", 0.4923, 0.5118, 0.9636], ["O", "1a", 0.5301, 0.4879, 0.4621], ["O", "1a", 0.5804, 0.0166, 0.8535], ["O", "1a", 0.6451, 0.2832, 0.7675], ["O", "1a", 0.6623, 0.2147, 0.0534], ["O", "1a", 0.6749, 0.006, 0.3089], ["O", "1a", 0.7032, 0.0999, 0.5534], ["O", "1a", 0.7771, 0.7148, 0.77], ["O", "1a", 0.7941, 0.5419, 0.5629], ["O", "1a", 0.7934, 0.8122, 0.0126], ["O", "1a", 0.8138, 0.6133, 0.2453], ["O", "1a", 0.8753, 0.8006, 0.4709], ["O", "1a", 0.9036, 0.3479, 0.8411], ["O", "1a", 0.9723, 0.2918, 0.3582], ["Cl", "1a", 0.232, 0.9067, 0.6695]], "relaxed_in": "r²SCAN", "starting_structure": "a calculated one from the Materials Project"}, "values": {"sites": {"Na1": {"Vzz_1e21_V_per_m2": -0.79, "asymmetry": 0.51, "isotope": "23Na", "quadrupole_coupling_size_MHz": 2.0, "highest_NQR_line_MHz": 1.04}, "Na2": {"Vzz_1e21_V_per_m2": -0.88, "asymmetry": 0.41, "isotope": "23Na", "quadrupole_coupling_size_MHz": 2.22, "highest_NQR_line_MHz": 1.14}, "Na3": {"Vzz_1e21_V_per_m2": -0.88, "asymmetry": 0.32, "isotope": "23Na", "quadrupole_coupling_size_MHz": 2.21, "highest_NQR_line_MHz": 1.12}, "Na4": {"Vzz_1e21_V_per_m2": -0.71, "asymmetry": 0.65, "isotope": "23Na", "quadrupole_coupling_size_MHz": 1.78, "highest_NQR_line_MHz": 0.952}, "Al1": {"Vzz_1e21_V_per_m2": 0.155, "asymmetry": 0.98, "isotope": "27Al", "quadrupole_coupling_size_MHz": 0.549, "highest_NQR_line_MHz": 0.146}, "Al2": {"Vzz_1e21_V_per_m2": -0.56, "asymmetry": 0.18, "isotope": "27Al", "quadrupole_coupling_size_MHz": 1.97, "highest_NQR_line_MHz": 0.588}, "Al3": {"Vzz_1e21_V_per_m2": -0.92, "asymmetry": 0.78, "isotope": "27Al", "quadrupole_coupling_size_MHz": 3.27, "highest_NQR_line_MHz": 0.896}, "Si1": {"Vzz_1e21_V_per_m2": 1.67, "asymmetry": 0.49}, "Si2": {"Vzz_1e21_V_per_m2": -2.65, "asymmetry": 0.74}, "Si3": {"Vzz_1e21_V_per_m2": 0.79, "asymmetry": 0.14}, "Si4": {"Vzz_1e21_V_per_m2": -2.22, "asymmetry": 0.57}, "Si5": {"Vzz_1e21_V_per_m2": -0.9, "asymmetry": 0.42}, "Si6": {"Vzz_1e21_V_per_m2": 1.94, "asymmetry": 0.97}, "Si7": {"Vzz_1e21_V_per_m2": -1.43, "asymmetry": 0.8}, "Si8": {"Vzz_1e21_V_per_m2": -1.99, "asymmetry": 0.31}, "Si9": {"Vzz_1e21_V_per_m2": -2.37, "asymmetry": 0.66}, "O1": {"Vzz_1e21_V_per_m2": 7.96, "asymmetry": 0.3, "isotope": "17O", "quadrupole_coupling_size_MHz": 4.93, "highest_NQR_line_MHz": 1.45}, "O2": {"Vzz_1e21_V_per_m2": 6.28, "asymmetry": 0.31, "isotope": "17O", "quadrupole_coupling_size_MHz": 3.89, "highest_NQR_line_MHz": 1.15}, "O3": {"Vzz_1e21_V_per_m2": 6.36, "asymmetry": 0.32, "isotope": "17O", "quadrupole_coupling_size_MHz": 3.93, "highest_NQR_line_MHz": 1.16}, "O4": {"Vzz_1e21_V_per_m2": 8.84, "asymmetry": 0.37, "isotope": "17O", "quadrupole_coupling_size_MHz": 5.47, "highest_NQR_line_MHz": 1.6}, "O5": {"Vzz_1e21_V_per_m2": 8.21, "asymmetry": 0.38, "isotope": "17O", "quadrupole_coupling_size_MHz": 5.08, "highest_NQR_line_MHz": 1.48}, "O6": {"Vzz_1e21_V_per_m2": 5.8, "asymmetry": 0.38, "isotope": "17O", "quadrupole_coupling_size_MHz": 3.59, "highest_NQR_line_MHz": 1.05}, "O7": {"Vzz_1e21_V_per_m2": 5.67, "asymmetry": 0.4, "isotope": "17O", "quadrupole_coupling_size_MHz": 3.51, "highest_NQR_line_MHz": 1.02}, "O8": {"Vzz_1e21_V_per_m2": 9.14, "asymmetry": 0.15, "isotope": "17O", "quadrupole_coupling_size_MHz": 5.66, "highest_NQR_line_MHz": 1.69}, "O9": {"Vzz_1e21_V_per_m2": 6.38, "asymmetry": 0.28, "isotope": "17O", "quadrupole_coupling_size_MHz": 3.95, "highest_NQR_line_MHz": 1.17}, "O10": {"Vzz_1e21_V_per_m2": 9.24, "asymmetry": 0.17, "isotope": "17O", "quadrupole_coupling_size_MHz": 5.72, "highest_NQR_line_MHz": 1.71}, "O11": {"Vzz_1e21_V_per_m2": 9.16, "asymmetry": 0.25, "isotope": "17O", "quadrupole_coupling_size_MHz": 5.67, "highest_NQR_line_MHz": 1.68}, "O12": {"Vzz_1e21_V_per_m2": 6.22, "asymmetry": 0.27, "isotope": "17O", "quadrupole_coupling_size_MHz": 3.85, "highest_NQR_line_MHz": 1.14}, "O13": {"Vzz_1e21_V_per_m2": 9.82, "asymmetry": 0.04, "isotope": "17O", "quadrupole_coupling_size_MHz": 6.08, "highest_NQR_line_MHz": 1.82}, "O14": {"Vzz_1e21_V_per_m2": 8.56, "asymmetry": 0.16, "isotope": "17O", "quadrupole_coupling_size_MHz": 5.3, "highest_NQR_line_MHz": 1.58}, "O15": {"Vzz_1e21_V_per_m2": 6.25, "asymmetry": 0.33, "isotope": "17O", "quadrupole_coupling_size_MHz": 3.87, "highest_NQR_line_MHz": 1.14}, "O16": {"Vzz_1e21_V_per_m2": 5.67, "asymmetry": 0.28, "isotope": "17O", "quadrupole_coupling_size_MHz": 3.51, "highest_NQR_line_MHz": 1.04}, "O17": {"Vzz_1e21_V_per_m2": 9.51, "asymmetry": 0.09, "isotope": "17O", "quadrupole_coupling_size_MHz": 5.88, "highest_NQR_line_MHz": 1.76}, "O18": {"Vzz_1e21_V_per_m2": 9.53, "asymmetry": 0.07, "isotope": "17O", "quadrupole_coupling_size_MHz": 5.9, "highest_NQR_line_MHz": 1.77}, "O19": {"Vzz_1e21_V_per_m2": 5.85, "asymmetry": 0.25, "isotope": "17O", "quadrupole_coupling_size_MHz": 3.62, "highest_NQR_line_MHz": 1.07}, "O20": {"Vzz_1e21_V_per_m2": 8.5, "asymmetry": 0.39, "isotope": "17O", "quadrupole_coupling_size_MHz": 5.26, "highest_NQR_line_MHz": 1.53}, "O21": {"Vzz_1e21_V_per_m2": 6.47, "asymmetry": 0.23, "isotope": "17O", "quadrupole_coupling_size_MHz": 4.0, "highest_NQR_line_MHz": 1.19}, "O22": {"Vzz_1e21_V_per_m2": 9.3, "asymmetry": 0.09, "isotope": "17O", "quadrupole_coupling_size_MHz": 5.76, "highest_NQR_line_MHz": 1.72}, "O23": {"Vzz_1e21_V_per_m2": 6.11, "asymmetry": 0.35, "isotope": "17O", "quadrupole_coupling_size_MHz": 3.78, "highest_NQR_line_MHz": 1.11}, "O24": {"Vzz_1e21_V_per_m2": 6.11, "asymmetry": 0.32, "isotope": "17O", "quadrupole_coupling_size_MHz": 3.78, "highest_NQR_line_MHz": 1.11}, "Cl": {"Vzz_1e21_V_per_m2": -3.66, "asymmetry": 0.12, "Vzz_axis": "at 89° to its shortest bond (to Na)", "isotope": "35Cl", "quadrupole_coupling_size_MHz": 7.24, "highest_NQR_line_MHz": 3.63}}}, "ground_state": {"method": "r²SCAN", "program": "dft", "energy_above_hull_meV_per_atom": 10, "magnetic_order": "none"}, "notes_on_the_results": {"notes": ["By Löwdin's projections, Cl's p orbital along the axis of Vzz holds 1.96 electrons, and the two across it 1.90 each on average. These counts move charge from anions to cations, so they compare only between sites with like neighbours, and to about 0.03 electron. In our tests an imbalance of under 0.2 electron followed the gradient poorly.", "Where the asymmetry is near 1, Vzz's sign and axis say little."]}, "run_times": {"this_property": ["r²SCAN single point with electric field gradients (41 atoms, 80 k-points): 77 s on 16 vCPUs (Intel Xeon).", "r²SCAN single point (41 atoms, 80 k-points): 56 s on 16 vCPUs (Intel Xeon).", "Together these used 35 vCPU-minutes."]}}